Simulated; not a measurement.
{"formula": "CaPb3Cl4F4", "space_group": "P4mm", "property": "spin–orbit splittings at the band edges", "method": {"name": "r²SCAN with spin–orbit coupling", "program": "dft", "known_error": "In our tests on 11 semiconductors with no atom heavier than tellurium, r²SCAN's split-off energies were typically 5% under the measured ones (in Carrier and Wei, arXiv:cond-mat/0403409), while its gaps are usually too narrow, and its spin splittings have had only one test against measurement (Sakano et al., arXiv:1205.3005)."}, "notes": ["The bands, and so the gap, were made self-consistent with spin–orbit coupling, with no atom moved.", "Coordinates of k are in the reciprocal axes of the conventional cell.", "The remaining notes are on the crystal's structure and ground state.", "Without spin–orbit coupling, the gap in r²SCAN of a halide of Tl or Pb is typically about 10% too narrow.", "With spin–orbit coupling a gap in r²SCAN is usually too narrow, so it needn't be nearer the real one than the gap without."], "structure": {"cell": {"a": 4.056, "c": 14.319}, "sites": [["Ca", "1a", 0, 0, 0], ["Pb", "1a", 0, 0, 0.4987], ["Pb", "1b", 0.5, 0.5, 0.1925], ["Pb", "1b", 0.5, 0.5, 0.7093], ["Cl", "1a", 0, 0, 0.2663], ["Cl", "1a", 0, 0, 0.7854], ["Cl", "1b", 0.5, 0.5, 0.4213], ["Cl", "1b", 0.5, 0.5, 0.9257], ["F", "2c", 0.5, 0, 0.0868], ["F", "2c", 0.5, 0, 0.6029]], "relaxed_in": "r²SCAN", "starting_structure": "a calculated one, made by putting other elements into a structure from the Materials Project or the Crystallography Open Database and relaxing it with the learned potential PET-OMat"}, "values": {"r²SCAN_gap_without_the_coupling_eV": 4.16, "r²SCAN_gap_with_the_coupling_eV": 3.78, "valence_top_at": "near k = (0.42, 0, 0.5)", "conduction_bottom_at": "Γ", "valence_spin_splitting_meV": 2, "conduction_spin_splitting_meV": 0, "conduction_spin_splitting_coefficient_α_eV_Å": 0.05}, "ground_state": {"method": "r²SCAN", "program": "dft", "energy_above_hull_meV_per_atom": 30, "magnetic_order": "none"}, "notes_on_the_results": {"notes": ["Without the coupling, neither edge is a threefold level that lies clear of the other bands, so no split-off energy is given.", "Spins at the valence edge: the band's two branches lie 2.0 meV apart. The edge lies 0.129 Å⁻¹ from R, where time reversal makes them meet, and 58 meV higher than the band there. That is more than the splitting, so the edge has been moved by something else, and no linear coefficient describes it.", "Spins at the conduction edge: the band's two branches lie within 1 meV of each other. Near Γ they part by 2αk, with a linear coefficient α of 0.05 eV Å across [0 0 1] and next to nothing along it. The spins circle round the point at right angles to k, in Rashba's pattern. Their component along any one axis makes up at most 50% of their squared length, with each direction of k weighted by its splitting squared. Rashba's pattern makes up 100% of the spins' squared length, with the same weights."]}, "run_times": {"this_property": ["r²SCAN+SOC single point with band energies (12 atoms, 36 k-points, with a search for the band edges over many further k-points): 42 s on 16 vCPUs (Intel Xeon)."]}}